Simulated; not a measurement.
{"formula": "CsAs3O8", "space_group": "C2/c", "property": "large polarons", "method": {"name": "r²SCAN, by Fröhlich's model and Feynman's solution of it, from the band masses, the Born charges and the vibrations at Γ", "program": "dft", "known_error": "In our tests on six simple semiconductors and halides, the electrons' coupling lay within 20% of the value that follows from measurements in five (listed by Devreese, arXiv:cond-mat/0004497) and was half of it in CuCl (whose measured phonon we took from memory), and holes, edges of d or f bands and compounds of Pb, Bi or Po weren't tested."}, "notes": ["Spin–orbit coupling is left out. Where an edge is made of the levels of As, other than s levels, it can change that carrier's mass severalfold, and the other values change with the mass.", "Masses are in electron masses, at the polar phonons' energy from each band edge, and α is the Fröhlich coupling. The model leaves out short-range forces, which can trap a carrier whatever its α.", "The remaining notes are on the crystal's structure and ground state.", "The gap in r²SCAN is typically 20 to 30% too narrow, by our tests."], "caution": "Some of these results are doubtful; see the notes after them.", "values": {"electron_frohlich_coupling": 2.78, "electron_polaron_binding_meV": 138, "electron_polaron_mass_m_e": 0.88, "hole_frohlich_coupling": 6.94, "hole_polaron_binding_meV": null, "hole_polaron_mass_m_e": null, "mean_longitudinal_polar_phonon_meV": 48}, "structure": {"cell": {"a": 8.566, "b": 11.747, "c": 7.625, "beta": 112.7}, "sites": [["Cs", "4e", 0, 0.0763, 0.25], ["As", "4e", 0, 0.4311, 0.25], ["As", "8f", 0.1222, 0.3267, 0.9284], ["O", "8f", 0.1038, 0.3244, 0.68], ["O", "8f", 0.1131, 0.3417, 0.1707], ["O", "8f", 0.1403, 0.4896, 0.9272], ["O", "8f", 0.1504, 0.1734, 0.9702]], "relaxed_in": "r²SCAN", "starting_structure": "a measured one from the Crystallography Open Database"}, "ground_state": {"method": "r²SCAN", "program": "dft", "energy_above_hull_meV_per_atom": 0, "magnetic_order": "none"}, "notes_on_the_results": {"notes": ["ε∞ is 3.04 and ε₀ is 8.42, and 1/ε∞ − 1/ε₀, as a mean over directions, is 0.210. The longitudinal polar modes that screen most lie between 8 and 109 meV. One mean stands for them only roughly.", "Electrons, at Γ: the conductivity mass is 0.50, and α uses ⟨√m⟩² = 0.50. Summed over the polar modes, α is 2.78, and with a mean phonon of 48 meV the length √(ħ/2mω) is 12.6 Å. The polaron is bound by 138 meV, and its mass is 0.88.", "Holes, at Γ: the conductivity mass is 2.9, and α uses ⟨√m⟩² = 3.1. Summed over the polar modes, α is 6.94, and with a mean phonon of 48 meV the length √(ħ/2mω) is 5.0 Å. The polaron is bound by 384 meV, and its mass is 61. The polaron's binding and mass count as no value, since so strongly coupled a carrier may well trap itself and hop, which a large polaron's model doesn't describe."]}, "run_times": {"this_property": ["r²SCAN DFPT Γ-point phonons, permittivity and Born charges with their ground state (24 atoms, 30 k-points, further k-points of its own for the field's response): 3.0 min on 4 vCPUs (Intel Xeon 6975P-C).", "r²SCAN single point with band energies (24 atoms, 30 k-points, bands at 105 k-points): 17 s on 16 vCPUs (AMD EPYC).", "Together these used 16 vCPU-minutes."]}}